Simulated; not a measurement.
{"material": "amorphous La₀.₉Zr₀.₁O₁.₅₅ on 4H-SiC", "family": "amorphous insulators on GaN and silicon carbide", "design": {"channel": "4H-SiC", "host": "La", "guest": "Zr", "share": 0.1, "nitrogen": 0}, "what": "one periodic stack of amorphous La₀.₉Zr₀.₁O₁.₅₅ and 4H-SiC(0001), with two interfaces", "formula": "La30Zr3C120H24O63Si120", "method": "Quenched from the melt with the learned potential PET-MAD, and partly relaxed in r²SCAN with the channel's inner planes held. The barriers use this stack's line-up, HSE06 edges for the channel, and dielectric-dependent PBE0 edges for the vibrating glass. The channel is two mirrored halves, whose backs are capped with hydrogen and face each other across a gap.", "check_against_measurements": {"summary": "Barriers for holes were compared with 18 photoemission values from three groups, mostly of simple oxides on GaN. A change of insulator within one group's values was 0.63 eV off, against 1.03 eV for predicting no change, but among the metal oxides alone it was hardly better than predicting no change. Barriers for electrons failed the same check (1.6 eV off, no better than no change), and oxynitrides, the interface's own dipole and the other properties are unchecked.", "properties": {"barrier for holes": {"bar": "missed, with an error in a change of 0.63 eV, where 0.5 was allowed and predicting no change gives 1.03", "least_change_taken_as_resolved": "0.65 eV"}}, "failed": {"barrier for electrons": "an error in a change of 1.63 eV, against a bar of 0.50 and 1.60 for predicting no change"}}, "known_limit": "Against 12 measured cases on GaN and SiC, ten of this method's conduction edges were within about 0.8 eV, as often high as low. MgO's was about 3 eV too low, and that of an oxide of Al and Ti 1.5 eV too high. So a change in the barrier for electrons between insulators was no better than predicting none.", "caveats": ["By our own rule, a cell is partly crystallised if its cations' strongest Bragg peak is over half a perfect crystal's. Glassy ones have 0.15 to 0.4 of it, and some lie between.", "The hybrid's gaps of these glasses can miss those of real films by about 2 eV either way. Silica's is 9.9 eV against a measured 8.9 (Afanas'ev and Stesmans, 2000), and MgO's barriers on GaN are 2.3 eV for holes and 0.1 for electrons, against a measured 1.2 and 2.8 (Supardan and colleagues, 2019)."], "quench_ps": 13.8, "partly_crystallised": false, "strongest_bragg_peak_of_the_cations": 0.44, "barriers_ev": {"electrons": -0.174, "holes": 2.151}, "r2scan_gap_at_one_k_point_ev": 0.603, "largest_force_left_ev_angstrom": 0.279, "structure_from_learned_potential": {"lattice_angstrom": [[9.228, 5.328, 0.0], [-9.228, 5.328, 0.0], [0.0, 0.0, 45.861]], "sites_fractional": [["Si", 0.9993, 0.5003, 0.5957], ["Si", 0.1729, 0.8318, 0.5969], ["Si", 0.9974, 0.0022, 0.5989], ["Si", 0.1647, 0.3375, 0.5978], ["Si", 0.3334, 0.6663, 0.5924], ["Si", 0.3233, 0.1641, 0.5963], ["Si", 0.4963, 0.4964, 0.5976], ["Si", 0.6632, 0.8305, 0.5997], ["Si", 0.4995, 0.0037, 0.5982], ["Si", 0.6641, 0.3311, 0.5969], ["Si", 0.8272, 0.6617, 0.5984], ["Si", 0.8304, 0.1673, 0.6002], ["C", 0.1659, 0.6651, 0.5817], ["C", 0.3332, 0.0014, 0.5833], ["C", 0.1604, 0.1683, 0.5833], ["C", 0.3327, 0.4987, 0.5827], ["C", 0.5005, 0.8363, 0.5841], ["C", 0.496, 0.3302, 0.5837], ["C", 0.6636, 0.6655, 0.5843], ["C", 0.8293, 0.9989, 0.5854], ["C", 0.6663, 0.1661, 0.5838], ["C", 0.8309, 0.4992, 0.5834], ["C", 0.9999, 0.8322, 0.5857], ["C", 0.9963, 0.3317, 0.5839], ["Si", 0.1666, 0.6664, 0.5414], ["Si", 0.3335, 0.0006, 0.5425], ["Si", 0.165, 0.1669, 0.5426], ["Si", 0.3331, 0.4995, 0.542], ["Si", 0.5006, 0.8342, 0.5426], ["Si", 0.4994, 0.3327, 0.5427], ["Si", 0.6664, 0.6668, 0.5431], ["Si", 0.8325, 0.9999, 0.5437], ["Si", 0.6669, 0.1665, 0.5429], ["Si", 0.8327, 0.4999, 0.5425], ["Si", 0.9997, 0.8332, 0.5436], ["Si", 0.9986, 0.332, 0.5429], ["C", 0.1667, 0.5, 0.529], ["C", 0.3333, 0.8333, 0.529], ["C", 0.1667, 1.0, 0.529], ["C", 0.3333, 0.3333, 0.529], ["C", 0.5, 0.6667, 0.529], ["C", 0.5, 0.1667, 0.529], ["C", 0.6667, 0.5, 0.529], ["C", 0.8333, 0.8333, 0.529], ["C", 0.6667, 1.0, 0.529], ["C", 0.8333, 0.3333, 0.529], ["C", 0.0, 0.6667, 0.529], ["C", 0.0, 0.1667, 0.529], ["Si", 0.1667, 0.5, 0.4877], ["Si", 0.3333, 0.8333, 0.4877], ["Si", 0.1667, 1.0, 0.4877], ["Si", 0.3333, 0.3333, 0.4877], ["Si", 0.5, 0.6667, 0.4877], ["Si", 0.5, 0.1667, 0.4877], ["Si", 0.6667, 0.5, 0.4877], ["Si", 0.8333, 0.8333, 0.4877], ["Si", 0.6667, 1.0, 0.4877], ["Si", 0.8333, 0.3333, 0.4877], ["Si", 0.0, 0.6667, 0.4877], ["Si", 0.0, 0.1667, 0.4877], ["C", 0.1667, 0.6667, 0.474], ["C", 0.3333, 0.0, 0.474], ["C", 0.1667, 0.1667, 0.474], ["C", 0.3333, 0.5, 0.474], ["C", 0.5, 0.8333, 0.474], ["C", 0.5, 0.3333, 0.474], ["C", 0.6667, 0.6667, 0.474], ["C", 0.8333, 0.0, 0.474], ["C", 0.6667, 0.1667, 0.474], ["C", 0.8333, 0.5, 0.474], ["C", 0.0, 0.8333, 0.474], ["C", 0.0, 0.3333, 0.474], ["Si", 0.1667, 0.6667, 0.4328], ["Si", 0.3333, 0.0, 0.4328], ["Si", 0.1667, 0.1667, 0.4328], ["Si", 0.3333, 0.5, 0.4328], ["Si", 0.5, 0.8333, 0.4328], ["Si", 0.5, 0.3333, 0.4328], ["Si", 0.6667, 0.6667, 0.4328], ["Si", 0.8333, 0.0, 0.4328], ["Si", 0.6667, 0.1667, 0.4328], ["Si", 0.8333, 0.5, 0.4328], ["Si", 0.0, 0.8333, 0.4328], ["Si", 0.0, 0.3333, 0.4328], ["C", 1.0, 0.5, 0.4192], ["C", 0.1667, 0.8333, 0.4192], ["C", 0.0, 0.0, 0.4192], ["C", 0.1667, 0.3333, 0.4192], ["C", 0.3333, 0.6667, 0.4192], ["C", 0.3333, 0.1667, 0.4192], ["C", 0.5, 0.5, 0.4192], ["C", 0.6667, 0.8333, 0.4192], ["C", 0.5, 1.0, 0.4192], ["C", 0.6667, 0.3333, 0.4192], ["C", 0.8333, 0.6667, 0.4192], ["C", 0.8333, 0.1667, 0.4192], ["Si", 1.0, 0.5, 0.3779], ["Si", 0.1667, 0.8333, 0.3779], ["Si", 0.0, 0.0, 0.3779], ["Si", 0.1667, 0.3333, 0.3779], ["Si", 0.3333, 0.6667, 0.3779], ["Si", 0.3333, 0.1667, 0.3779], ["Si", 0.5, 0.5, 0.3779], ["Si", 0.6667, 0.8333, 0.3779], ["Si", 0.5, 1.0, 0.3779], ["Si", 0.6667, 0.3333, 0.3779], ["Si", 0.8333, 0.6667, 0.3779], ["Si", 0.8333, 0.1667, 0.3779], ["C", 0.1667, 0.6667, 0.3642], ["C", 0.3333, 0.0, 0.3642], ["C", 0.1667, 0.1667, 0.3642], ["C", 0.3333, 0.5, 0.3642], ["C", 0.5, 0.8333, 0.3642], ["C", 0.5, 0.3333, 0.3642], ["C", 0.6667, 0.6667, 0.3642], ["C", 0.8333, 0.0, 0.3642], ["C", 0.6667, 0.1667, 0.3642], ["C", 0.8333, 0.5, 0.3642], ["C", 0.0, 0.8333, 0.3642], ["C", 0.0, 0.3333, 0.3642], ["H", 0.1667, 0.6667, 0.3409], ["H", 0.3333, 0.0, 0.3409], ["H", 0.1667, 0.1667, 0.3409], ["H", 0.3333, 0.5, 0.3409], ["H", 0.5, 0.8333, 0.3409], ["H", 0.5, 0.3333, 0.3409], ["H", 0.6667, 0.6667, 0.3409], ["H", 0.8333, 0.0, 0.3409], ["H", 0.6667, 0.1667, 0.3409], ["H", 0.8333, 0.5, 0.3409], ["H", 0.0, 0.8333, 0.3409], ["H", 0.0, 0.3333, 0.3409], ["Si", 0.0013, 0.5015, 0.001], ["Si", 0.1713, 0.829, 0.9997], ["Si", 0.0052, 0.0028, 0.9999], ["Si", 0.1684, 0.3361, 0.9982], ["Si", 0.3423, 0.6706, 0.0011], ["Si", 0.3342, 0.1638, 0.9981], ["Si", 0.5034, 0.5029, 0.9991], ["Si", 0.6734, 0.8422, 0.9991], ["Si", 0.4994, 0.9986, 0.0001], ["Si", 0.6697, 0.3379, 0.9994], ["Si", 0.8379, 0.6711, 0.9984], ["Si", 0.8298, 0.1697, 0.0004], ["C", 0.1707, 0.665, 0.0143], ["C", 0.3332, 0.9992, 0.0134], ["C", 0.1708, 0.1703, 0.0125], ["C", 0.3355, 0.4996, 0.0133], ["C", 0.5061, 0.8371, 0.0143], ["C", 0.5006, 0.3337, 0.0123], ["C", 0.6708, 0.671, 0.0123], ["C", 0.8388, 0.0056, 0.0135], ["C", 0.6647, 0.1693, 0.0139], ["C", 0.835, 0.5039, 0.0134], ["C", 0.004, 0.8344, 0.0128], ["C", 0.0013, 0.3342, 0.0131], ["Si", 0.1674, 0.6665, 0.0551], ["Si", 0.3331, 0.0, 0.0546], ["Si", 0.1676, 0.1676, 0.0543], ["Si", 0.3334, 0.4993, 0.0546], ["Si", 0.5013, 0.8341, 0.0551], ["Si", 0.4998, 0.333, 0.0543], ["Si", 0.6675, 0.6675, 0.0542], ["Si", 0.8341, 0.0009, 0.0547], ["Si", 0.666, 0.1672, 0.0549], ["Si", 0.8332, 0.5008, 0.0548], ["Si", 0.0005, 0.8333, 0.0545], ["Si", 0.0005, 0.3333, 0.0547], ["C", 0.1667, 0.5, 0.0685], ["C", 0.3333, 0.8333, 0.0685], ["C", 0.1667, 1.0, 0.0685], ["C", 0.3333, 0.3333, 0.0685], ["C", 0.5, 0.6667, 0.0685], ["C", 0.5, 0.1667, 0.0685], ["C", 0.6667, 0.5, 0.0685], ["C", 0.8333, 0.8333, 0.0685], ["C", 0.6667, 1.0, 0.0685], ["C", 0.8333, 0.3333, 0.0685], ["C", 0.0, 0.6667, 0.0685], ["C", 0.0, 0.1667, 0.0685], ["Si", 0.1667, 0.5, 0.1098], ["Si", 0.3333, 0.8333, 0.1098], ["Si", 0.1667, 1.0, 0.1098], ["Si", 0.3333, 0.3333, 0.1098], ["Si", 0.5, 0.6667, 0.1098], ["Si", 0.5, 0.1667, 0.1098], ["Si", 0.6667, 0.5, 0.1098], ["Si", 0.8333, 0.8333, 0.1098], ["Si", 0.6667, 1.0, 0.1098], ["Si", 0.8333, 0.3333, 0.1098], ["Si", 0.0, 0.6667, 0.1098], ["Si", 0.0, 0.1667, 0.1098], ["C", 0.1667, 0.6667, 0.1236], ["C", 0.3333, 0.0, 0.1236], ["C", 0.1667, 0.1667, 0.1236], ["C", 0.3333, 0.5, 0.1236], ["C", 0.5, 0.8333, 0.1236], ["C", 0.5, 0.3333, 0.1236], ["C", 0.6667, 0.6667, 0.1236], ["C", 0.8333, 0.0, 0.1236], ["C", 0.6667, 0.1667, 0.1236], ["C", 0.8333, 0.5, 0.1236], ["C", 0.0, 0.8333, 0.1236], ["C", 0.0, 0.3333, 0.1236], ["Si", 0.1667, 0.6667, 0.1647], ["Si", 0.3333, 0.0, 0.1647], ["Si", 0.1667, 0.1667, 0.1647], ["Si", 0.3333, 0.5, 0.1647], ["Si", 0.5, 0.8333, 0.1647], ["Si", 0.5, 0.3333, 0.1647], ["Si", 0.6667, 0.6667, 0.1647], ["Si", 0.8333, 0.0, 0.1647], ["Si", 0.6667, 0.1667, 0.1647], ["Si", 0.8333, 0.5, 0.1647], ["Si", 0.0, 0.8333, 0.1647], ["Si", 0.0, 0.3333, 0.1647], ["C", 1.0, 0.5, 0.1783], ["C", 0.1667, 0.8333, 0.1783], ["C", 0.0, 0.0, 0.1783], ["C", 0.1667, 0.3333, 0.1783], ["C", 0.3333, 0.6667, 0.1783], ["C", 0.3333, 0.1667, 0.1783], ["C", 0.5, 0.5, 0.1783], ["C", 0.6667, 0.8333, 0.1783], ["C", 0.5, 1.0, 0.1783], ["C", 0.6667, 0.3333, 0.1783], ["C", 0.8333, 0.6667, 0.1783], ["C", 0.8333, 0.1667, 0.1783], ["Si", 1.0, 0.5, 0.2196], ["Si", 0.1667, 0.8333, 0.2196], ["Si", 0.0, 0.0, 0.2196], ["Si", 0.1667, 0.3333, 0.2196], ["Si", 0.3333, 0.6667, 0.2196], ["Si", 0.3333, 0.1667, 0.2196], ["Si", 0.5, 0.5, 0.2196], ["Si", 0.6667, 0.8333, 0.2196], ["Si", 0.5, 1.0, 0.2196], ["Si", 0.6667, 0.3333, 0.2196], ["Si", 0.8333, 0.6667, 0.2196], ["Si", 0.8333, 0.1667, 0.2196], ["C", 0.1667, 0.6667, 0.2334], ["C", 0.3333, 0.0, 0.2334], ["C", 0.1667, 0.1667, 0.2334], ["C", 0.3333, 0.5, 0.2334], ["C", 0.5, 0.8333, 0.2334], ["C", 0.5, 0.3333, 0.2334], ["C", 0.6667, 0.6667, 0.2334], ["C", 0.8333, 0.0, 0.2334], ["C", 0.6667, 0.1667, 0.2334], ["C", 0.8333, 0.5, 0.2334], ["C", 0.0, 0.8333, 0.2334], ["C", 0.0, 0.3333, 0.2334], ["H", 0.1667, 0.6667, 0.2567], ["H", 0.3333, 0.0, 0.2567], ["H", 0.1667, 0.1667, 0.2567], ["H", 0.3333, 0.5, 0.2567], ["H", 0.5, 0.8333, 0.2567], ["H", 0.5, 0.3333, 0.2567], ["H", 0.6667, 0.6667, 0.2567], ["H", 0.8333, 0.0, 0.2567], ["H", 0.6667, 0.1667, 0.2567], ["H", 0.8333, 0.5, 0.2567], ["H", 0.0, 0.8333, 0.2567], ["H", 0.0, 0.3333, 0.2567], ["La", 0.9356, 0.1195, 0.9331], ["La", 0.5706, 0.8667, 0.7826], ["O", 0.9997, 0.0078, 0.6344], ["O", 0.0325, 0.656, 0.8012], ["O", 0.5069, 0.5066, 0.9632], ["O", 0.1292, 0.9855, 0.6986], ["O", 0.8144, 0.6501, 0.634], ["La", 0.8365, 0.6381, 0.7779], ["O", 0.6895, 0.8603, 0.9636], ["O", 0.7985, 0.1392, 0.776], ["O", 0.8932, 0.9023, 0.9044], ["O", 0.4937, 0.993, 0.9648], ["O", 0.862, 0.3446, 0.9136], ["O", 0.3726, 0.3919, 0.8484], ["O", 0.3189, 0.7843, 0.7681], ["O", 0.6641, 0.3282, 0.6323], ["O", 0.9757, 0.1485, 0.8424], ["O", 0.7547, 0.21, 0.6983], ["La", 0.3177, 0.481, 0.7255], ["La", 0.4109, 0.3959, 0.7976], ["O", 0.2125, 0.177, 0.7837], ["La", 0.9752, 0.0801, 0.7947], ["La", 0.7793, 0.9228, 0.8627], ["O", 0.9957, 0.5032, 0.9651], ["O", 0.4253, 0.1568, 0.8266], ["La", 0.6157, 0.6138, 0.671], ["O", 0.3585, 0.6761, 0.9658], ["La", 0.4733, 0.0298, 0.8612], ["O", 0.6655, 0.4325, 0.6881], ["O", 0.7367, 0.2985, 0.8492], ["O", 0.4557, 0.22, 0.8921], ["O", 0.3914, 0.5689, 0.9078], ["La", 0.1008, 0.8959, 0.9297], ["La", 0.0746, 0.7397, 0.854], ["O", 0.1427, 0.4564, 0.7665], ["O", 0.825, 0.8108, 0.6954], ["O", 0.4319, 0.6721, 0.6921], ["La", 0.1189, 0.2039, 0.6721], ["La", 0.2554, 0.9733, 0.7932], ["O", 0.776, 0.408, 0.7562], ["O", 0.6891, 0.0388, 0.8918], ["La", 0.92, 0.2992, 0.7378], ["O", 0.4846, 0.4879, 0.6325], ["La", 0.9442, 0.3209, 0.8682], ["Zr", 0.9522, 0.9283, 0.7277], ["O", 0.6922, 0.5135, 0.9103], ["O", 0.1744, 0.8097, 0.9644], ["La", 0.3904, 0.6116, 0.8585], ["La", 0.6411, 0.9914, 0.6707], ["La", 0.0196, 0.8211, 0.6603], ["O", 0.219, 0.9432, 0.8801], ["La", 0.3598, 0.3325, 0.9295], ["O", 0.8447, 0.6724, 0.9615], ["La", 0.5548, 0.2983, 0.7305], ["O", 0.3532, 0.3233, 0.6948], ["O", 0.6318, 0.6762, 0.8615], ["O", 0.1658, 0.3406, 0.9616], ["O", 0.8068, 0.8586, 0.7661], ["O", 0.2964, 0.1524, 0.6313], ["La", 0.252, 0.861, 0.7216], ["O", 0.8124, 0.173, 0.965], ["La", 0.4621, 0.2009, 0.6639], ["O", 0.0613, 0.851, 0.7524], ["O", 0.1132, 0.4098, 0.6929], ["O", 0.0129, 0.5141, 0.6308], ["La", 0.6114, 0.4287, 0.8633], ["O", 0.8255, 0.1723, 0.6359], ["O", 0.405, 0.6266, 0.8038], ["O", 0.4479, 0.019, 0.695], ["O", 0.4774, 0.1094, 0.7656], ["O", 0.6567, 0.4682, 0.8087], ["O", 0.3313, 0.1563, 0.9619], ["O", 0.508, 0.4723, 0.7501], ["O", 0.0138, 0.0051, 0.9639], ["O", 0.134, 0.5253, 0.8417], ["La", 0.195, 0.5688, 0.9345], ["La", 0.611, 0.1504, 0.932], ["O", 0.6173, 0.9601, 0.8257], ["O", 0.6484, 0.8222, 0.6352], ["O", 0.1044, 0.6843, 0.6885], ["La", 0.2001, 0.1443, 0.8614], ["La", 0.2353, 0.6102, 0.6585], ["La", 0.6707, 0.2445, 0.8003], ["O", 0.1318, 0.247, 0.8994], ["O", 0.6811, 0.3514, 0.963], ["O", 0.1719, 0.361, 0.6328], ["O", 0.0252, 0.6531, 0.9078], ["La", 0.6463, 0.6988, 0.9293], ["O", 0.5046, 0.0113, 0.6336], ["O", 0.2962, 0.8245, 0.8312], ["O", 0.1937, 0.8185, 0.6314], ["La", 0.8513, 0.4062, 0.6678], ["Zr", 0.8498, 0.5107, 0.9344], ["Zr", 0.1998, 0.613, 0.7972], ["O", 0.991, 0.1288, 0.724], ["O", 0.0473, 0.9274, 0.8269]]}, "structure_after_r2scan": {"lattice_angstrom": [[9.228, 5.328, 0.0], [-9.228, 5.328, 0.0], [0.0, 0.0, 45.861]], "sites_fractional": [["Si", 0.998, 0.4971, 0.5972], ["Si", 0.1702, 0.8317, 0.5963], ["Si", 0.9972, 0.006, 0.5986], ["Si", 0.1644, 0.3345, 0.5981], ["Si", 0.3338, 0.6657, 0.5874], ["Si", 0.3211, 0.1559, 0.5962], ["Si", 0.5002, 0.4977, 0.5986], ["Si", 0.6652, 0.8323, 0.5992], ["Si", 0.496, 0.9996, 0.5979], ["Si", 0.6611, 0.3282, 0.5981], ["Si", 0.8315, 0.666, 0.5999], ["Si", 0.8306, 0.1667, 0.5996], ["C", 0.1642, 0.6627, 0.5822], ["C", 0.3321, 0.9971, 0.5824], ["C", 0.1625, 0.1685, 0.5833], ["C", 0.3341, 0.4983, 0.5836], ["C", 0.5004, 0.8344, 0.5836], ["C", 0.4942, 0.3286, 0.5845], ["C", 0.6659, 0.6661, 0.585], ["C", 0.8288, 0.9993, 0.5847], ["C", 0.6645, 0.1647, 0.5843], ["C", 0.8304, 0.4988, 0.5851], ["C", 0.0001, 0.8347, 0.5857], ["C", 0.9973, 0.3315, 0.584], ["Si", 0.1655, 0.6657, 0.5411], ["Si", 0.3336, 0.0003, 0.5422], ["Si", 0.1649, 0.1667, 0.5427], ["Si", 0.3335, 0.4987, 0.5416], ["Si", 0.5012, 0.8346, 0.5417], ["Si", 0.4994, 0.3323, 0.5431], ["Si", 0.6674, 0.6666, 0.5435], ["Si", 0.8328, 0.9999, 0.5434], ["Si", 0.6664, 0.1667, 0.5432], ["Si", 0.8322, 0.4993, 0.5434], ["Si", 0.9997, 0.8342, 0.5436], ["Si", 0.9985, 0.3317, 0.543], ["C", 0.1667, 0.5, 0.529], ["C", 0.3333, 0.8333, 0.529], ["C", 0.1667, 1.0, 0.529], ["C", 0.3333, 0.3333, 0.529], ["C", 0.5, 0.6667, 0.529], ["C", 0.5, 0.1667, 0.529], ["C", 0.6667, 0.5, 0.529], ["C", 0.8333, 0.8333, 0.529], ["C", 0.6667, 1.0, 0.529], ["C", 0.8333, 0.3333, 0.529], ["C", 0.0, 0.6667, 0.529], ["C", 0.0, 0.1667, 0.529], ["Si", 0.1667, 0.5, 0.4877], ["Si", 0.3333, 0.8333, 0.4877], ["Si", 0.1667, 1.0, 0.4877], ["Si", 0.3333, 0.3333, 0.4877], ["Si", 0.5, 0.6667, 0.4877], ["Si", 0.5, 0.1667, 0.4877], ["Si", 0.6667, 0.5, 0.4877], ["Si", 0.8333, 0.8333, 0.4877], ["Si", 0.6667, 1.0, 0.4877], ["Si", 0.8333, 0.3333, 0.4877], ["Si", 0.0, 0.6667, 0.4877], ["Si", 0.0, 0.1667, 0.4877], ["C", 0.1667, 0.6667, 0.474], ["C", 0.3333, 0.0, 0.474], ["C", 0.1667, 0.1667, 0.474], ["C", 0.3333, 0.5, 0.474], ["C", 0.5, 0.8333, 0.474], ["C", 0.5, 0.3333, 0.474], ["C", 0.6667, 0.6667, 0.474], ["C", 0.8333, 0.0, 0.474], ["C", 0.6667, 0.1667, 0.474], ["C", 0.8333, 0.5, 0.474], ["C", 0.0, 0.8333, 0.474], ["C", 0.0, 0.3333, 0.474], ["Si", 0.1667, 0.6667, 0.4328], ["Si", 0.3333, 0.0, 0.4328], ["Si", 0.1667, 0.1667, 0.4328], ["Si", 0.3333, 0.5, 0.4328], ["Si", 0.5, 0.8333, 0.4328], ["Si", 0.5, 0.3333, 0.4328], ["Si", 0.6667, 0.6667, 0.4328], ["Si", 0.8333, 0.0, 0.4328], ["Si", 0.6667, 0.1667, 0.4328], ["Si", 0.8333, 0.5, 0.4328], ["Si", 0.0, 0.8333, 0.4328], ["Si", 0.0, 0.3333, 0.4328], ["C", 1.0, 0.5, 0.4192], ["C", 0.1667, 0.8333, 0.4192], ["C", 0.0, 0.0, 0.4192], ["C", 0.1667, 0.3333, 0.4192], ["C", 0.3333, 0.6667, 0.4192], ["C", 0.3333, 0.1667, 0.4192], ["C", 0.5, 0.5, 0.4192], ["C", 0.6667, 0.8333, 0.4192], ["C", 0.5, 1.0, 0.4192], ["C", 0.6667, 0.3333, 0.4192], ["C", 0.8333, 0.6667, 0.4192], ["C", 0.8333, 0.1667, 0.4192], ["Si", 1.0, 0.5, 0.3779], ["Si", 0.1667, 0.8333, 0.3779], ["Si", 0.0, 0.0, 0.3779], ["Si", 0.1667, 0.3333, 0.3779], ["Si", 0.3333, 0.6667, 0.3779], ["Si", 0.3333, 0.1667, 0.3779], ["Si", 0.5, 0.5, 0.3779], ["Si", 0.6667, 0.8333, 0.3779], ["Si", 0.5, 1.0, 0.3779], ["Si", 0.6667, 0.3333, 0.3779], ["Si", 0.8333, 0.6667, 0.3779], ["Si", 0.8333, 0.1667, 0.3779], ["C", 0.1667, 0.6667, 0.3642], ["C", 0.3333, 0.0, 0.3642], ["C", 0.1667, 0.1667, 0.3642], ["C", 0.3333, 0.5, 0.3642], ["C", 0.5, 0.8333, 0.3642], ["C", 0.5, 0.3333, 0.3642], ["C", 0.6667, 0.6667, 0.3642], ["C", 0.8333, 0.0, 0.3642], ["C", 0.6667, 0.1667, 0.3642], ["C", 0.8333, 0.5, 0.3642], ["C", 0.0, 0.8333, 0.3642], ["C", 0.0, 0.3333, 0.3642], ["H", 0.1667, 0.6667, 0.3409], ["H", 0.3333, 0.0, 0.3409], ["H", 0.1667, 0.1667, 0.3409], ["H", 0.3333, 0.5, 0.3409], ["H", 0.5, 0.8333, 0.3409], ["H", 0.5, 0.3333, 0.3409], ["H", 0.6667, 0.6667, 0.3409], ["H", 0.8333, 0.0, 0.3409], ["H", 0.6667, 0.1667, 0.3409], ["H", 0.8333, 0.5, 0.3409], ["H", 0.0, 0.8333, 0.3409], ["H", 0.0, 0.3333, 0.3409], ["Si", 0.9981, 0.4995, 0.0016], ["Si", 0.1702, 0.8293, 0.9995], ["Si", 0.0038, 0.002, 0.0004], ["Si", 0.1667, 0.3355, 0.9987], ["Si", 0.3439, 0.6705, 0.0014], ["Si", 0.3342, 0.1631, 0.9991], ["Si", 0.5008, 0.5, 0.0001], ["Si", 0.6728, 0.8411, 0.9994], ["Si", 0.4991, 0.9981, 0.0005], ["Si", 0.6685, 0.3359, 0.0005], ["Si", 0.8353, 0.6691, 0.9991], ["Si", 0.8298, 0.1687, 0.001], ["C", 0.1702, 0.6646, 0.0138], ["C", 0.3326, 0.9979, 0.0137], ["C", 0.1699, 0.1696, 0.0129], ["C", 0.3343, 0.4989, 0.0138], ["C", 0.5061, 0.8371, 0.0146], ["C", 0.5002, 0.3325, 0.0132], ["C", 0.6687, 0.6694, 0.0126], ["C", 0.8377, 0.0042, 0.0139], ["C", 0.6644, 0.1678, 0.0143], ["C", 0.8335, 0.5028, 0.0142], ["C", 0.0028, 0.8333, 0.0129], ["C", 0.0002, 0.3336, 0.0136], ["Si", 0.1674, 0.6664, 0.0549], ["Si", 0.3329, 0.9996, 0.0547], ["Si", 0.1675, 0.1676, 0.0544], ["Si", 0.3331, 0.4992, 0.0548], ["Si", 0.5015, 0.8342, 0.0551], ["Si", 0.4996, 0.3327, 0.0545], ["Si", 0.6671, 0.6673, 0.0543], ["Si", 0.8339, 0.0007, 0.0548], ["Si", 0.6658, 0.1668, 0.055], ["Si", 0.833, 0.5006, 0.055], ["Si", 0.0004, 0.833, 0.0544], ["Si", 0.0004, 0.3332, 0.0548], ["C", 0.1667, 0.5, 0.0685], ["C", 0.3333, 0.8333, 0.0685], ["C", 0.1667, 1.0, 0.0685], ["C", 0.3333, 0.3333, 0.0685], ["C", 0.5, 0.6667, 0.0685], ["C", 0.5, 0.1667, 0.0685], ["C", 0.6667, 0.5, 0.0685], ["C", 0.8333, 0.8333, 0.0685], ["C", 0.6667, 1.0, 0.0685], ["C", 0.8333, 0.3333, 0.0685], ["C", 0.0, 0.6667, 0.0685], ["C", 0.0, 0.1667, 0.0685], ["Si", 0.1667, 0.5, 0.1098], ["Si", 0.3333, 0.8333, 0.1098], ["Si", 0.1667, 1.0, 0.1098], ["Si", 0.3333, 0.3333, 0.1098], ["Si", 0.5, 0.6667, 0.1098], ["Si", 0.5, 0.1667, 0.1098], ["Si", 0.6667, 0.5, 0.1098], ["Si", 0.8333, 0.8333, 0.1098], ["Si", 0.6667, 1.0, 0.1098], ["Si", 0.8333, 0.3333, 0.1098], ["Si", 0.0, 0.6667, 0.1098], ["Si", 0.0, 0.1667, 0.1098], ["C", 0.1667, 0.6667, 0.1236], ["C", 0.3333, 0.0, 0.1236], ["C", 0.1667, 0.1667, 0.1236], ["C", 0.3333, 0.5, 0.1236], ["C", 0.5, 0.8333, 0.1236], ["C", 0.5, 0.3333, 0.1236], ["C", 0.6667, 0.6667, 0.1236], ["C", 0.8333, 0.0, 0.1236], ["C", 0.6667, 0.1667, 0.1236], ["C", 0.8333, 0.5, 0.1236], ["C", 0.0, 0.8333, 0.1236], ["C", 0.0, 0.3333, 0.1236], ["Si", 0.1667, 0.6667, 0.1647], ["Si", 0.3333, 0.0, 0.1647], ["Si", 0.1667, 0.1667, 0.1647], ["Si", 0.3333, 0.5, 0.1647], ["Si", 0.5, 0.8333, 0.1647], ["Si", 0.5, 0.3333, 0.1647], ["Si", 0.6667, 0.6667, 0.1647], ["Si", 0.8333, 0.0, 0.1647], ["Si", 0.6667, 0.1667, 0.1647], ["Si", 0.8333, 0.5, 0.1647], ["Si", 0.0, 0.8333, 0.1647], ["Si", 0.0, 0.3333, 0.1647], ["C", 1.0, 0.5, 0.1783], ["C", 0.1667, 0.8333, 0.1783], ["C", 0.0, 0.0, 0.1783], ["C", 0.1667, 0.3333, 0.1783], ["C", 0.3333, 0.6667, 0.1783], ["C", 0.3333, 0.1667, 0.1783], ["C", 0.5, 0.5, 0.1783], ["C", 0.6667, 0.8333, 0.1783], ["C", 0.5, 1.0, 0.1783], ["C", 0.6667, 0.3333, 0.1783], ["C", 0.8333, 0.6667, 0.1783], ["C", 0.8333, 0.1667, 0.1783], ["Si", 1.0, 0.5, 0.2196], ["Si", 0.1667, 0.8333, 0.2196], ["Si", 0.0, 0.0, 0.2196], ["Si", 0.1667, 0.3333, 0.2196], ["Si", 0.3333, 0.6667, 0.2196], ["Si", 0.3333, 0.1667, 0.2196], ["Si", 0.5, 0.5, 0.2196], ["Si", 0.6667, 0.8333, 0.2196], ["Si", 0.5, 1.0, 0.2196], ["Si", 0.6667, 0.3333, 0.2196], ["Si", 0.8333, 0.6667, 0.2196], ["Si", 0.8333, 0.1667, 0.2196], ["C", 0.1667, 0.6667, 0.2334], ["C", 0.3333, 0.0, 0.2334], ["C", 0.1667, 0.1667, 0.2334], ["C", 0.3333, 0.5, 0.2334], ["C", 0.5, 0.8333, 0.2334], ["C", 0.5, 0.3333, 0.2334], ["C", 0.6667, 0.6667, 0.2334], ["C", 0.8333, 0.0, 0.2334], ["C", 0.6667, 0.1667, 0.2334], ["C", 0.8333, 0.5, 0.2334], ["C", 0.0, 0.8333, 0.2334], ["C", 0.0, 0.3333, 0.2334], ["H", 0.1667, 0.6667, 0.2567], ["H", 0.3333, 0.0, 0.2567], ["H", 0.1667, 0.1667, 0.2567], ["H", 0.3333, 0.5, 0.2567], ["H", 0.5, 0.8333, 0.2567], ["H", 0.5, 0.3333, 0.2567], ["H", 0.6667, 0.6667, 0.2567], ["H", 0.8333, 0.0, 0.2567], ["H", 0.6667, 0.1667, 0.2567], ["H", 0.8333, 0.5, 0.2567], ["H", 0.0, 0.8333, 0.2567], ["H", 0.0, 0.3333, 0.2567], ["La", 0.9078, 0.0934, 0.933], ["La", 0.5657, 0.8209, 0.7824], ["O", 0.9962, 0.0241, 0.634], ["O", 0.04, 0.675, 0.7999], ["O", 0.4997, 0.4973, 0.9644], ["O", 0.1431, 0.0383, 0.6991], ["O", 0.8305, 0.6686, 0.6359], ["La", 0.835, 0.6522, 0.7807], ["O", 0.6917, 0.8594, 0.9639], ["O", 0.7818, 0.1563, 0.7763], ["O", 0.8605, 0.8672, 0.9088], ["O", 0.4946, 0.9932, 0.9652], ["O", 0.8521, 0.3405, 0.9137], ["O", 0.3631, 0.3797, 0.8492], ["O", 0.3343, 0.7941, 0.767], ["O", 0.653, 0.3204, 0.6337], ["O", 0.9722, 0.1441, 0.847], ["O", 0.8314, 0.2115, 0.6932], ["La", 0.3212, 0.5446, 0.7257], ["La", 0.385, 0.3855, 0.7976], ["O", 0.1799, 0.1569, 0.8011], ["La", 0.9403, 0.082, 0.7972], ["La", 0.7875, 0.8954, 0.863], ["O", 0.9851, 0.4992, 0.9659], ["O", 0.4187, 0.1359, 0.8259], ["La", 0.6363, 0.6579, 0.6708], ["O", 0.3673, 0.6782, 0.9662], ["La", 0.4768, 0.0214, 0.861], ["O", 0.6814, 0.4729, 0.6888], ["O", 0.7133, 0.2825, 0.8457], ["O", 0.4627, 0.2013, 0.891], ["O", 0.3477, 0.5413, 0.9083], ["La", 0.0921, 0.9007, 0.9291], ["La", 0.0656, 0.7239, 0.8561], ["O", 0.1415, 0.4665, 0.7672], ["O", 0.8406, 0.8599, 0.6947], ["O", 0.458, 0.7394, 0.6901], ["La", 0.0538, 0.2234, 0.6723], ["La", 0.2349, 0.9627, 0.7954], ["O", 0.7697, 0.4252, 0.7555], ["O", 0.6949, 0.0414, 0.8903], ["La", 0.9209, 0.3185, 0.7403], ["O", 0.4939, 0.493, 0.634], ["La", 0.9077, 0.3002, 0.8676], ["Zr", 0.9682, 0.9568, 0.7293], ["O", 0.6701, 0.4927, 0.9124], ["O", 0.1716, 0.8119, 0.964], ["La", 0.3727, 0.5977, 0.8601], ["La", 0.634, 0.0063, 0.6699], ["La", 0.0456, 0.868, 0.6608], ["O", 0.2199, 0.9281, 0.8792], ["La", 0.3424, 0.3209, 0.9311], ["O", 0.837, 0.6663, 0.9624], ["La", 0.547, 0.3591, 0.7307], ["O", 0.373, 0.3916, 0.6982], ["O", 0.606, 0.6585, 0.8698], ["O", 0.1642, 0.3425, 0.9623], ["O", 0.8092, 0.8592, 0.7658], ["O", 0.2887, 0.1206, 0.6307], ["La", 0.3011, 0.9438, 0.7232], ["O", 0.8132, 0.1711, 0.9657], ["La", 0.4376, 0.2663, 0.6635], ["O", 0.0777, 0.8782, 0.7519], ["O", 0.1151, 0.4559, 0.6931], ["O", 0.0151, 0.5103, 0.6324], ["La", 0.5967, 0.4178, 0.8647], ["O", 0.8329, 0.1763, 0.6354], ["O", 0.3894, 0.6105, 0.8067], ["O", 0.492, 0.1224, 0.6958], ["O", 0.4274, 0.1526, 0.7624], ["O", 0.6392, 0.4721, 0.8081], ["O", 0.3341, 0.1556, 0.963], ["O", 0.4985, 0.5301, 0.7536], ["O", 0.0095, 0.0037, 0.9647], ["O", 0.114, 0.5168, 0.8403], ["La", 0.1882, 0.583, 0.9373], ["La", 0.6014, 0.1532, 0.9323], ["O", 0.6493, 0.9269, 0.8239], ["O", 0.6495, 0.8303, 0.6346], ["O", 0.1681, 0.7663, 0.6897], ["La", 0.1923, 0.1272, 0.8591], ["La", 0.2471, 0.6594, 0.6587], ["La", 0.6418, 0.2475, 0.7967], ["O", 0.1307, 0.1518, 0.9057], ["O", 0.6785, 0.3466, 0.9643], ["O", 0.1767, 0.3555, 0.6332], ["O", 0.0135, 0.6498, 0.9083], ["La", 0.6266, 0.6853, 0.9304], ["O", 0.4907, 0.9868, 0.6331], ["O", 0.2981, 0.8126, 0.831], ["O", 0.1839, 0.8116, 0.6308], ["La", 0.8371, 0.4067, 0.667], ["Zr", 0.8394, 0.5083, 0.9352], ["Zr", 0.1974, 0.6198, 0.7989], ["O", 0.0052, 0.151, 0.7396], ["O", 0.9869, 0.8774, 0.8326]]}, "definitions": "The barrier for holes is the channel's valence edge less the insulator's, and that for electrons is the insulator's conduction edge less the channel's. By our own rule, the glass's valence edge passes over one filled level for every 20 anions, which in oxides usually puts it 0.2 to 0.7 eV under the highest, and with nitrogen can put it further. Its conduction edge passes over up to as many empty levels that are spread over fewer than ten atoms.", "run_times": ["r²SCAN and HSE06 on the channel's crystal (8 atoms): 8 s on 16 vCPUs (Intel Xeon).", "melt, quench and vibrations of the glass with PET-MAD, 6 runs (92 atoms): 1,346 to 2,226 s each on 4 vCPUs (AMD EPYC).", "r²SCAN relaxation of the glass in the DFT code, 6 runs (92 atoms): 296 to 988 s each on 16 vCPUs (AMD EPYC, Intel Xeon).", "levels of the glass in the DFT code, once with HSE06 and twice with dielectric-dependent PBE0, 6 runs (92 atoms): 270 to 587 s each on 16 vCPUs (AMD EPYC, Intel Xeon).", "melt and quench of the insulator on the channel with PET-MAD, 10 runs (264 atoms): 1,138 to 2,673 s each on 16 vCPUs (AMD EPYC).", "r²SCAN relaxation of the stack in the DFT code, 10 runs (360 atoms): 321 to 1,353 s each on 16 vCPUs (Intel Xeon)."]}